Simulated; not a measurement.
{"formula": "Zr2Pd3Pt4", "space_group": "C2/m", "property": "relaxed structure and formation energy", "method": {"name": "r²SCAN", "program": "our DFT code", "known_error": "On alloys and other crystals with few anions or none in our tests, it missed measured formation enthalpies by 0.05 eV per atom and volumes by 1.5% on average. Its competing phases and elements may have used any of our builds. Put on one zero, their energies agreed within 0.13 meV per atom in nine of ten, but about one magnetic run in fifty ended in another state."}, "notes": ["A learned potential took the relaxation's first steps, and DFT finished it. No distortion of lower symmetry was looked for, except any that an order of spins or orbitals brings, so the crystal may be unstable against one.", "The values with spin–orbit coupling rest on a further run, with no atom moved. All the others leave it out. In our tests on six compounds, our DFT code and VASP differed by 0.01 eV per atom on average in the coupling's effect on the formation energy.", "The hull is built from a list of measured and predicted phases of these elements, in the same method. Most of those were relaxed by a learned potential and then loosely by DFT, which in a few left the potential's cell as it was.", "In our tests the cohesive energies of 22 transition metals missed by 0.4 eV per atom on average, and a compound carries its elements' errors in proportion.", "The states at the Fermi level are averaged over about 0.1 eV.", "A label such as Pd1 counts that element's sites, in the structure's order.", "The formation energy is relative to ω-Zr (lower in r²SCAN than its usual form), fcc Pd (ferromagnetic in r²SCAN, unlike the real metal; the moments lower that metal by about 10 meV per Pd atom) and fcc Pt.", "Our list of phases has no other structure of this formula, so none was compared."], "structure": {"cell": {"a": 9.049, "b": 4.028, "c": 8.439, "beta": 108.86}, "sites": [["Zr", "4i", 0.3311, 0, 0.7761], ["Pd", "2a", 0, 0, 0], ["Pd", "4i", 0.3373, 0, 0.4495], ["Pt", "4i", 0.0009, 0, 0.6652], ["Pt", "4i", 0.3343, 0, 0.1085]], "relaxed_in": "r²SCAN", "before_relaxation": {"source": "a calculated one from the Alexandria database", "space_group": "C2/m", "cell": {"a": 9.11, "b": 4.06, "c": 8.508, "beta": 108.76}, "sites": [["Zr", "4i", 0.3311, 0, 0.7761], ["Pd", "2a", 0, 0, 0], ["Pd", "4i", 0.3374, 0, 0.4489], ["Pt", "4i", 0.0009, 0, 0.6652], ["Pt", "4i", 0.3344, 0, 0.1086]]}}, "values": {"formation_energy_eV_per_atom": -0.861, "energy_above_hull_meV_per_atom": 72, "cohesive_energy_eV_per_atom": 6.02, "band_gap_eV": 0.0, "states_at_fermi_level_per_eV_per_atom": 0.54, "unenhanced_sommerfeld_coefficient_mJ_per_K2_per_mol_of_atoms": 1.27, "density_g_per_cm3": 14.63, "volume_Å3_per_atom": 16.17, "magnetic_order": "none", "formation_energy_with_spin_orbit_eV_per_atom": -0.841, "band_gap_with_spin_orbit_eV": 0.0, "states_at_fermi_level_with_spin_orbit_per_eV_per_atom": 0.57, "dimensions_of_bonding": 3, "is_polar": false, "nearest_neighbours_Å": {"Pt–Pt": 2.78, "Zr–Pd": 2.78, "Pd–Pt": 2.8, "Zr–Pt": 2.8}, "neighbours": {"Zr": "5 Pd (1 at 2.78 and 4 at 2.85 Å) and 7 Pt at 2.80 to 2.87 Å [cuboctahedron]", "Pd1": "8 Pt (6 at 2.83 and 2 at 2.86 Å) and 4 Zr at 2.85 Å [cuboctahedron]", "Pd2": "3 Zr (1 at 2.78 and 2 at 2.85 Å), 3 Pd (1 at 2.79 and 2 at 2.86 Å) and 6 Pt at 2.80 to 2.90 Å [cuboctahedron]", "Pt1": "3 Pt (1 at 2.78 and 2 at 2.84 Å), 6 Pd at 2.80 to 2.90 Å and 3 Zr (1 at 2.83 and 2 at 2.87 Å) [cuboctahedron]", "Pt2": "4 Zr (1 at 2.80, 2 at 2.86 and 1 at 2.87 Å), 4 Pt (2 at 2.82 and 2 at 2.84 Å) and 4 Pd (2 at 2.83, 1 at 2.86 and 1 at 2.87 Å) [cuboctahedron]"}, "lowest_mixture_of_other_formulas": [{"formula": "ZrPdPt2", "space_group": "P4/mmm", "share_of_atoms": 0.444, "formation_energy_eV_per_atom": -1.035, "structure_is_from": "OQMD"}, {"formula": "ZrPd4Pt", "space_group": "Cmmm", "share_of_atoms": 0.333, "formation_energy_eV_per_atom": -0.673, "structure_is_by_analogy": true}, {"formula": "ZrPt3", "space_group": "P6_3/mmc", "share_of_atoms": 0.222, "formation_energy_eV_per_atom": -1.119, "structure_is_from": "the Materials Project"}], "energy_above_that_mixture_meV_per_atom": 72}, "notes_on_the_results": {"notes": ["No lower state came from starting with parallel or opposed spins."]}, "run_times": {"relaxation_and_ground_state": ["The learned potential PET-MAD, first guess at the structure, which DFT may not use (9 atoms): 18 s on 4 vCPUs (AMD EPYC).", "Our DFT code, r²SCAN single point, 2 runs (9 atoms): 31 s (72 k-points, spin-polarised) and 35 s (240 k-points, light settings) on 4 vCPUs (Intel Xeon).", "Our DFT code, r²SCAN single point, 9 runs: from 9 s (9 atoms, 240 k-points, spin-polarised, light settings) to 30 s (18 atoms, 120 k-points, spin-polarised, light settings) on 16 vCPUs, summing to 2.6 min.", "Our DFT code, r²SCAN relaxation (9 atoms, 288 k-points, 5 steps): 25 s on 16 vCPUs (Intel Xeon).", "Our DFT code, r²SCAN single point with band energies (9 atoms, 320 k-points, bands at 432 k-points): 15 s on 16 vCPUs (AMD EPYC).", "Our DFT code, r²SCAN single point with density of states (9 atoms, 144 k-points, 1,152-point k-mesh for the density of states): 26 s on 16 vCPUs (Intel Xeon).", "Our DFT code, r²SCAN+SOC single point with density of states (9 atoms, 144 k-points, 1,152-point k-mesh for the density of states): 45 s on 16 vCPUs (Intel Xeon).", "Together these used 76 vCPU-minutes."]}}